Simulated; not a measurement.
{"formula": "Ru", "space_group": "P6_3/mmc", "property": "dilute substitutional solute", "of": {"solute": "Si"}, "method": {"name": "r²SCAN supercell, relaxed in a fixed cell and corrected for its strain", "program": "dft", "known_error": "In pure non-magnetic metals, plain r²SCAN missed 22 measured heats of solution by 0.13 eV on average and up to 0.5, 32 changes of volume by 0.6 Å³ and up to 3.8, with transition metals' the worst, and 18 bindings with a vacancy by 0.07 eV and up to 0.2, and all three heats at saturation were 0.3 to 0.7 eV too high."}, "notes": ["One atom of Si took the place of one of Ru in a supercell of 48 atoms that repeats every 9.4 Å, and the atoms were relaxed in the fixed cell.", "No site between the atoms was calculated. Each relaxation kept its starting symmetry, so a lower form with less would have been missed. Zero-point motion and the entropy of vibrations are left out."], "values": {"replaces": "Ru", "heat_of_solution_from_its_element_eV": -0.43, "heat_of_solution_at_saturation_eV": 0.89, "change_of_volume_Å3_per_solute_atom": -0.9, "strongest_binding_with_a_neighbouring_vacancy_eV": 0.32}, "structure": {"cell": {"a": 2.704, "c": 4.261}, "sites": [["Ru", "2c", "1/3", "2/3", 0.25]], "relaxed_in": "r²SCAN", "starting_structure": "a measured one from the Crystallography Open Database"}, "ground_state": {"method": "r²SCAN", "program": "dft", "energy_above_hull_meV_per_atom": 0, "magnetic_order": "none"}, "notes_on_the_results": {"notes": ["Its heat of solution is −0.43 eV, counted from Si (space group Fd-3m), so dissolving it gives off heat. At saturation the heat is 0.89 eV, with a chemical potential, counted from the element at 0 K, of −1.32 eV for Si, in equilibrium with solid RuSi from the Materials Project. The higher that is, the less dissolves.", "Relaxing moves the nearest atoms: 12 Ru by under 0.01 Å on average. By the cell's stress and the host's bulk modulus, each atom of Si would shrink the crystal by 0.9 Å³, or 7% of a mean atom's volume. No moment was put on the solute.", "Its binding energy with a vacancy of Ru at 2.64 Å is 0.32 eV, so they attract. There the Si moves 0.03 Å towards the empty site. With other neighbours it is 0.29 eV for Ru at 2.70 Å. Each is counted from the solute and the vacancy in cells of their own, with every cell corrected for its strain."]}, "run_times": {"this_property": ["Choice of a supercell: 3 s on 16 vCPUs (AMD EPYC).", "r²SCAN single point, 3 runs (2 atoms, 5,184 k-points): 7 to 11 s each on 4 vCPUs (AMD EPYC), summing to 25 s.", "r²SCAN single point, 8 runs: from 53 s (48 atoms, 3×3×3 k-mesh, spin-polarised) to 6.1 min (47 atoms, 6×6×6 k-mesh) on 16 vCPUs (AMD EPYC), summing to 19 min.", "r²SCAN relaxation in a fixed cell, 8 runs (3×3×3 k-mesh): from 28 s (48 atoms, 4 steps) to 76 s (47 atoms, 5 steps) on 16 vCPUs (AMD EPYC), summing to 6.6 min.", "Together these used 6.7 vCPU-hours.", "Its runs, timed or not, include those on the perfect crystal, but not any shared ones behind its elements' energies and its competing phases."]}}